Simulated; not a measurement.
{"formula": "SrGa4O7", "space_group": "Pmn2_1", "property": "effective masses", "method": {"name": "r²SCAN without spin–orbit coupling or phonons, as the bare bands' conductivity masses, averaged over each edge's carriers at 300 K", "program": "The DFT code and BoltzTraP2 26.3.1", "known_error": "We have no test on bands as narrow as its holes', whose masses depend strongly on the functional, and whose real carriers often hop as small polarons, while in our tests the electrons' masses of 12 semiconductors were 8% off HSE06's."}, "notes": ["A carrier's mass is the harmonic mean over directions.", "The distance to the next band is the least at one k-point, among the states within 0.1 eV of the edge.", "Values are capped at 50 mₑ. A heavier mass is only rough, and the interpolation's noise can make it far too light.", "The remaining notes are on the crystal's structure and ground state.", "The gap in r²SCAN is typically 20 to 30% too narrow, by our tests."], "structure": {"cell": {"a": 13.11, "b": 5.213, "c": 4.961}, "sites": [["Sr", "2a", 0, 0.1319, 0], ["Ga", "4b", 0.1172, 0.6696, 0.4585], ["Ga", "4b", 0.2486, 0.1816, 0.4442], ["O", "2a", 0, 0.8133, 0.3396], ["O", "4b", 0.1253, 0.7394, 0.8201], ["O", "4b", 0.1277, 0.3323, 0.3628], ["O", "4b", 0.2316, 0.8429, 0.317]], "relaxed_in": "r²SCAN", "starting_structure": "a calculated one from the Alexandria database"}, "values": {"electron_mass_mₑ": 0.36, "electron_masses_by_direction_mₑ": {"along c": 0.36, "along b": 0.36, "along a": 0.37}, "electron_density_of_states_mass_mₑ": 0.36, "effective_density_of_conduction_states_at_300_K_per_cm3": 5.4e+18, "conduction_bottom_at": "Γ", "distance_to_the_next_conduction_band_eV": 1.03, "hole_mass_mₑ": 5.6, "hole_masses_by_direction_mₑ": {"along c": 2.1, "along a": 21, "along b": "over 50"}, "hole_density_of_states_mass_mₑ": 11, "effective_density_of_valence_states_at_300_K_per_cm3": 9.6e+20, "valence_top_at": "Γ", "distance_to_the_next_valence_band_eV": 0.0}, "ground_state": {"method": "r²SCAN", "program": "dft", "energy_above_hull_meV_per_atom": 67, "magnetic_order": "none"}, "notes_on_the_results": {"notes": ["Holes, whose edge lies at Γ: 2.11 mₑ along c, 21.4 along a and 60 along b, with a harmonic mean of 5.57. Their density-of-states mass, with all bands and valleys, is 11.4 mₑ. At the edge's own wavevector, the next band lies 0.02 eV lower. Among the states within 0.1 eV of the edge, that vertical distance falls to zero.", "The remaining notes are on the crystal's structure and ground state.", "Another structure of this formula, a measured one (COD 2002229) in space group C2/c, lies 63 meV per atom below the crystal."]}, "run_times": {"this_property": ["r²SCAN single point with band energies, 5 runs (24 atoms, 32 k-points): from 17 s (bands at 40 k-points) to 54 s (bands at 320 k-points) on 16 vCPUs (AMD EPYC), summing to 3.2 min.", "r²SCAN single point with band energies, 2 runs (24 atoms, 32 k-points): 20 s (bands at 1 k-point) and 24 s (bands at 4 k-points) on 4 vCPUs (AMD EPYC).", "BoltzTraP2, band interpolation and Boltzmann transport (24 atoms, 8 bands, 282 irreducible k-points): 19 s on 4 vCPUs (AMD EPYC).", "Together these used 55 vCPU-minutes."]}}